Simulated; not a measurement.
{"formula": "Sc2Co3Ru", "space_group": "P6_3/mmc", "property": "plasma frequency and Fermi velocity", "method": {"name": "r²SCAN", "program": "The DFT code and BoltzTraP2 26.3.1", "known_error": "In our tests on 28 metals, its plasma frequencies missed the measured ones by 13% in the median and were mostly too high, most of all in the magnets Fe and FeSn, at 1.7 and 2.6 times the measured."}, "notes": ["BoltzTraP2 interpolated the bands from 120 irreducible k-points. The sums over the Fermi surface are at 300 K, without spin–orbit coupling. The plasma frequency is Drude's, unscreened. All electrons are taken to have one mean free path λ, which isn't calculated. Correlations that make electrons heavier are left out.", "These are the figures of the magnetic order that is given, and can change much with that order.", "The remaining notes are on the crystal's structure and ground state.", "r²SCAN puts the magnetic metals Cr, Fe and Co too low in energy beside many of their compounds, so one that has been made can seem unstable, most of all where that element is among its competing phases.", "r²SCAN can give a metal moments that are too large, or that the real one lacks, and can choose the wrong order."], "structure": {"cell": {"a": 4.848, "c": 8.453}, "sites": [["Sc", "4f", "1/3", "2/3", 0.0654], ["Co", "6h", 0.8298, 0.6596, 0.25], ["Ru", "2a", 0, 0, 0]], "relaxed_in": "r²SCAN", "starting_structure": "a calculated one from the Open Quantum Materials Database"}, "values": {"plasma_frequency_eV": 3.21, "rms_fermi_velocity_1e5_m_per_s": 2.64, "resistivity_times_mean_free_path_1e-16_ohm_m2": 14.1, "lowest_plasma_frequency_eV": 2.95, "highest_plasma_frequency_eV": 3.68, "resistivity_times_mean_free_path_along_best_axis_1e-16_ohm_m2": 11.4, "resistivity_times_mean_free_path_along_worst_axis_1e-16_ohm_m2": 16.0, "spin_polarisation_of_current_percent": 4}, "ground_state": {"method": "r²SCAN", "program": "dft", "energy_above_hull_meV_per_atom": 6, "magnetic_order": "ferromagnetic"}, "notes_on_the_results": {"notes": ["The plasma frequency is 2.95 eV in the ab plane and 3.68 along c, with a root mean square of 3.21.", "The resistivity times λ is 16.0 × 10⁻¹⁶ Ω m² in the ab plane and 11.4 along c, with a harmonic mean of 14.1.", "The mean plasma frequency is 2.31 eV for the majority spin and 2.23 eV for the minority spin, which add in squares. In these sums the two spins have 0.21 and 0.60 states per eV and atom, with root-mean-square velocities of 3.73 and 2.13 × 10⁵ m/s. With one relaxation time, the current's spin polarisation is 4%, in favour of the majority spin."]}, "run_times": {"this_property": ["r²SCAN single point with band energies, 3 runs (12 atoms, 600 k-points, spin-polarised): from 17 s (bands at 56 k-points) to 38 s (bands at 320 k-points) on 16 vCPUs (AMD EPYC), summing to 78 s.", "BoltzTraP2, band interpolation and Boltzmann transport, 2 runs (12 atoms, 22 bands): 6 s (56 irreducible k-points) and 6 s (120 irreducible k-points) on 4 vCPUs (Intel Xeon).", "Together these used 22 vCPU-minutes."]}}